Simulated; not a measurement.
{"formula": "InGa3Al", "space_group": "C2/m", "property": "electric field gradients and quadrupole couplings", "method": {"name": "r²SCAN", "program": "dft", "known_error": "In our tests on 74 crystals, 83 quadrupole couplings of various elements lay typically 10% from the measured ones, and within 25% four times in five, though small ones can be far off."}, "notes": ["The gradients are for atoms at rest. Vzz is the tensor's principal value of largest size. A coupling is the size of eQVzz/h, for the isotope's tabulated quadrupole moment Q (Stone, IAEA, INDC(NDS)-0833, 2021). A site's number counts its element's sites in the structure's order.", "Spin–orbit coupling is left out, which can move the gradients at and beside In. In our tests it moved some heavy elements' by next to nothing, and Bi's in Bi₂Se₃ by over half."], "caution": "Some of these results are doubtful; see the notes after them.", "structure": {"cell": {"a": 11.336, "b": 5.872, "c": 6.338, "beta": 107.78}, "sites": [["In", "4i", 0.141, 0, 0.0475], ["Ga", "4i", 0.5734, 0, 0.7901], ["Ga", "8j", 0.1235, 0.2195, 0.5068], ["Al", "4i", 0.3293, 0, -0.213]], "relaxed_in": "r²SCAN", "starting_structure": "a calculated one from the Alexandria database"}, "values": {"sites": {"In": {"Vzz_1e21_V_per_m2": 6.0, "asymmetry": 0.71, "isotope": "115In", "quadrupole_coupling_size_MHz": 112, "highest_NQR_line_MHz": 17.9}, "Ga1": {"Vzz_1e21_V_per_m2": -4.82, "asymmetry": 0.19, "isotope": "69Ga", "quadrupole_coupling_size_MHz": 19.9, "highest_NQR_line_MHz": 10.0}, "Ga2": {"Vzz_1e21_V_per_m2": 3.53, "asymmetry": 0.52, "isotope": "69Ga", "quadrupole_coupling_size_MHz": 14.6, "highest_NQR_line_MHz": 7.63}, "Al": {"Vzz_1e21_V_per_m2": -1.35, "asymmetry": 0.07, "Vzz_axis": "along c", "isotope": "27Al", "quadrupole_coupling_size_MHz": 4.78, "highest_NQR_line_MHz": 1.43}}}, "ground_state": {"method": "r²SCAN", "program": "dft", "energy_above_hull_meV_per_atom": 90, "magnetic_order": "none"}, "notes_on_the_results": {"notes": ["By Löwdin's projections, Al's p orbital along the axis of Vzz holds 0.71 electrons, and the two across it 0.65 each on average. These counts move charge from anions to cations, so they compare only between sites with like neighbours, and to about 0.03 electron. In our tests an imbalance of under 0.2 electron followed the gradient poorly.", "At In, Ga1 and Ga2, a coarser mesh of k-points may change the gradient by up to a quarter, or by 0.04 × 10²¹ V/m² where it is small.", "The remaining notes are on the crystal's structure and ground state.", "The crystal's relaxation moved far from the starting structure."]}, "run_times": {"this_property": ["r²SCAN single point with electric field gradients, 2 runs (10 atoms): 12 s (1,080 k-points) and 49 s (1,960 k-points) on 16 vCPUs.", "r²SCAN single point (10 atoms, 480 k-points): 8 s on 16 vCPUs (AMD EPYC).", "Together these used 18 vCPU-minutes."]}}